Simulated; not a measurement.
{"formula": "KMo2O2F9", "space_group": "P2/c", "property": "relaxed structure and formation energy", "method": {"name": "r²SCAN+rVV10", "program": "dft", "known_error": "On layered crystals in our tests, it missed measured formation enthalpies by 0.08 eV per atom and volumes by 1.9% on average; but in 131 F-rich crystals, r²SCAN+rVV10, mostly without a U, made every volume smaller than the measured one, by 6% on average. Its competing phases and elements may have used any of our builds. Put on one zero, their energies agreed within 0.13 meV per atom in nine of ten, but about one magnetic run in fifty ended in another state."}, "notes": ["A learned potential took the relaxation's first steps, and DFT finished it. No distortion of lower symmetry was looked for, except any that an order of spins or orbitals brings, so the crystal may be unstable against one.", "The hull is built from a list of measured and predicted phases of these elements, in the same method. Most of those were relaxed by a learned potential and then loosely by DFT, which in a few left the potential's cell as it was.", "In our tests the cohesive energies of 22 transition metals missed by 0.4 eV per atom on average, and a compound carries its elements' errors in proportion.", "A label such as F1 counts that element's sites, in the structure's order.", "The formation energy is relative to bcc K, bcc Mo, O₂ molecules and F₂ molecules.", "Our list of phases has no other structure of this formula, so none was compared.", "In a wide-gap oxide of Ti, V, Nb, Ta, Mo or W, the gap in r²SCAN+rVV10 is typically 0 to 15% below the measured edge of absorption, by our tests."], "structure": {"cell": {"a": 5.377, "b": 4.974, "c": 14.894, "beta": 105.19}, "sites": [["K", "2e", 0, 0.1536, 0.25], ["Mo", "4g", 0.36, 0.264, 0.6098], ["O", "4g", 0.251, 0.3918, 0.504], ["F", "2f", 0.5, 0.9012, 0.25], ["F", "4g", 0.1058, 0.3888, 0.6647], ["F", "4g", 0.1832, 0.0624, 0.0938], ["F", "4g", 0.3499, 0.0827, 0.9042], ["F", "4g", 0.4301, 0.4525, 0.3345]], "relaxed_in": "r²SCAN+rVV10", "before_relaxation": {"source": "a guess, made by putting other elements into another crystal's structure, and relaxing or resizing it with learned potentials", "space_group": "P2/c", "cell": {"a": 5.477, "b": 5.083, "c": 15.249, "beta": 105.02}, "sites": [["K", "2e", 0, 0.1634, 0.25], ["Mo", "4g", 0.3625, 0.2629, 0.6122], ["O", "4g", 0.2553, 0.3839, 0.5082], ["F", "2f", 0.5, 0.8945, 0.25], ["F", "4g", 0.1128, 0.3921, 0.6648], ["F", "4g", 0.1862, 0.0549, 0.0983], ["F", "4g", 0.3542, 0.0826, 0.9015], ["F", "4g", 0.4302, 0.4586, 0.3352]]}}, "values": {"formation_energy_eV_per_atom": -2.784, "energy_above_hull_meV_per_atom": 0, "cohesive_energy_eV_per_atom": 4.68, "band_gap_eV": 4.04, "gap_is_direct": true, "least_direct_gap_eV": 4.04, "density_g_per_cm3": 3.75, "volume_Å3_per_atom": 13.73, "magnetic_order": "none", "dimensions_of_bonding": 2, "is_polar": false, "nearest_neighbours_Å": {"Mo–O": 1.66, "Mo–F": 1.86, "K–F": 2.74}, "neighbours": {"K": "12 F at 2.74 to 3.10 Å [KF₁₂ anticuboctahedron]", "Mo": "1 O at 1.66 Å and 5 F (2 at 1.86, 2 at 1.87 and 1 at 2.19 Å) [MoOF₅ octahedron, uneven bonds, angles 79 to 100°]", "O": "1 Mo at 1.66 Å", "F1": "2 Mo at 2.19 Å (136° apart) and 2 K at 2.97 Å", "F2": "1 Mo at 1.87 Å and 2 K at 2.74 and 3.10 Å", "F3, F4 and F5": "1 Mo at 1.86 to 1.87 Å and 1 K at 2.76 to 2.82 Å"}, "shortest_distances_of_other_pairs_Å": {"K–Mo": 3.81}, "lowest_mixture_of_other_formulas": [{"formula": "MoOF4", "space_group": "P2_1/c", "share_of_atoms": 0.643, "formation_energy_eV_per_atom": -2.635, "structure_is_from": "the Materials Project"}, {"formula": "K2MoF8", "space_group": "Pnma", "share_of_atoms": 0.196, "formation_energy_eV_per_atom": -2.945, "structure_is_by_analogy": true}, {"formula": "K2MoO2F4", "space_group": "Ama2", "share_of_atoms": 0.161, "formation_energy_eV_per_atom": -2.819, "structure_is_by_analogy": true}], "energy_above_that_mixture_meV_per_atom": -59}, "notes_on_the_results": {"notes": ["Through its 1 O and 5 F, Mo shares a corner with 1 Mo (Mo–F–Mo 136°). That count leaves out K.", "The strongest bonds, judged by their lengths, form layers, and the shortest contact between those is O–O at 2.88 Å.", "The relaxed crystal is itself among the listed phases, one built by analogy with a form of KW₂O₂F₉.", "No moments survive from a start with parallel spins.", "The band gap is direct, at the zone-boundary point k = (0, 0.5, 0). Here k is in the reciprocal axes of the conventional cell."]}, "run_times": {"relaxation_and_ground_state": ["The learned potential PET-MAD, first guess at the structure, which DFT may not use (28 atoms): 13 s on 4 vCPUs (AMD EPYC).", "r²SCAN+rVV10 single point (28 atoms, 30 k-points, spin-polarised): 17 s on 16 vCPUs (Intel Xeon).", "r²SCAN+rVV10 relaxation, 2 runs (28 atoms): 24 s (100 k-points, 2 steps) and 35 s (30 k-points, 9 steps) on 16 vCPUs (Intel Xeon).", "r²SCAN+rVV10 single point with band energies, 3 runs (28 atoms, 32 k-points): from 10 s (bands at 19 k-points) to 33 s (bands at 81 k-points) on 16 vCPUs (Intel Xeon), summing to 63 s.", "Together these used 38 vCPU-minutes."]}}